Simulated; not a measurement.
{"material": "amorphous Zn₀.₆Mg₀.₄O₁ on 4H-SiC", "family": "amorphous insulators on GaN and silicon carbide", "design": {"channel": "4H-SiC", "host": "Zn", "guest": "Mg", "share": 0.4, "nitrogen": 0}, "what": "one cell of amorphous Zn₀.₆Mg₀.₄O₁", "formula": "Mg28Zn42O70", "method": "Quenched from the melt with the learned potential PET-MAD, which also gave the vibrations, and relaxed with its cell in r²SCAN (our DFT code). The gap with vibrations is from one snapshot, so its difference from the gap at rest is noisy. A gap is at Γ. It passes over one filled level for every 20 anions, and up to as many empty ones that are spread over fewer than ten atoms. The optical permittivity is from r²SCAN in VASP.", "check_against_measurements": {"summary": "Barriers for holes were compared with 18 photoemission values from three groups, mostly of simple oxides on GaN. A change of insulator within one group's values was 0.63 eV off, against 1.03 eV for predicting no change, but among the metal oxides alone it was hardly better than predicting no change. Barriers for electrons failed the same check (1.6 eV off, no better than no change), and oxynitrides, the interface's own dipole and the other properties are unchecked.", "properties": {"barrier for holes": {"bar": "missed, with an error in a change of 0.63 eV, where 0.5 was allowed and predicting no change gives 1.03", "least_change_taken_as_resolved": "0.65 eV"}}, "failed": {"barrier for electrons": "an error in a change of 1.63 eV, against a bar of 0.50 and 1.60 for predicting no change"}}, "known_limit": "Against 12 measured cases on GaN and SiC, ten of this method's conduction edges were within about 0.8 eV, as often high as low. MgO's was about 3 eV too low, and that of an oxide of Al and Ti 1.5 eV too high. So a change in the barrier for electrons between insulators was no better than predicting none.", "caveats": ["By our own rule, a cell is partly crystallised if its cations' strongest Bragg peak is over half a perfect crystal's. Glassy ones have 0.15 to 0.4 of it, and some lie between.", "The hybrid's gaps of these glasses can miss those of real films by about 2 eV either way. Silica's is 9.9 eV against a measured 8.9 (Afanas'ev and Stesmans, 2000), and MgO's barriers on GaN are 2.3 eV for holes and 0.1 for electrons, against a measured 1.2 and 2.8 (Supardan and colleagues, 2019)."], "quench_ps": 15.0, "partly_crystallised": false, "density_g_cm3": 4.491, "optical_permittivity_zz": 3.666, "gap_ev": {"r2scan": 1.762, "hse06": 2.897, "dielectric_dependent_pbe0": 3.836, "dielectric_dependent_pbe0_with_vibrations": 3.721}, "cations": {"Mg": {"anions_around": 4.679, "median_bond_angstrom": 2.022}, "Zn": {"anions_around": 3.905, "median_bond_angstrom": 1.975}}, "largest_force_left_ev_angstrom": 0.023, "structure_from_learned_potential": {"lattice_angstrom": [[11.976, 0.0, 0.0], [0.0, 11.976, 0.0], [0.0, 0.0, 11.976]], "sites_fractional": [["O", 0.2518, 0.5187, 0.9518], ["O", 0.7865, 0.5087, 0.1719], ["Zn", 0.8011, 0.636, 0.9411], ["Mg", 0.1585, 0.326, 0.4533], ["O", 0.0752, 0.8632, 0.4086], ["Zn", 0.2712, 0.6532, 0.8663], ["O", 0.0392, 0.4311, 0.4499], ["O", 0.8425, 0.7162, 0.0782], ["O", 0.3167, 0.3368, 0.4396], ["O", 0.3774, 0.796, 0.4594], ["Zn", 0.5936, 0.3588, 0.6772], ["O", 0.2146, 0.6456, 0.3849], ["O", 0.1177, 0.6398, 0.15], ["Mg", 0.4722, 0.5762, 0.7212], ["Zn", 0.3612, 0.4049, 0.2971], ["Mg", 0.6537, 0.4394, 0.109], ["Zn", 0.0151, 0.9099, 0.5547], ["O", 0.2441, 0.0677, 0.0948], ["Mg", 0.4015, 0.7813, 0.6181], ["O", 0.1531, 0.7727, 0.9047], ["Zn", 0.7937, 0.5731, 0.3187], ["Zn", 0.5065, 0.8082, 0.3386], ["O", 0.5534, 0.3275, 0.5274], ["Mg", 0.0425, 0.4406, 0.6272], ["O", 0.8621, 0.2453, 0.5262], ["Zn", 0.9517, 0.6884, 0.6576], ["Zn", 0.0788, 0.2544, 0.7651], ["O", 0.8327, 0.8508, 0.323], ["Mg", 0.9541, 0.4901, 0.8626], ["O", 0.3739, 0.3114, 0.9833], ["Zn", 0.0293, 0.2189, 0.2808], ["Zn", 0.8916, 0.3714, 0.4295], ["O", 0.3802, 0.2496, 0.2263], ["O", 0.0233, 0.8674, 0.1387], ["Zn", 0.5405, 0.5955, 0.2499], ["O", 0.5835, 0.1199, 0.0847], ["Mg", 0.5397, 0.7938, 0.833], ["O", 0.159, 0.1922, 0.3623], ["O", 0.1419, 0.312, 0.0629], ["Mg", 0.6129, 0.3999, 0.3965], ["O", 0.5298, 0.5507, 0.0926], ["Mg", 0.3251, 0.179, 0.3616], ["Zn", 0.2218, 0.1543, 0.6122], ["O", 0.4392, 0.6524, 0.8744], ["Zn", 0.0856, 0.0171, 0.1267], ["O", 0.285, 0.8292, 0.111], ["Zn", 0.334, 0.887, 0.9731], ["O", 0.4995, 0.941, 0.2375], ["O", 0.1087, 0.2755, 0.6004], ["Zn", 0.0095, 0.2319, 0.0389], ["Mg", 0.9493, 0.607, 0.1443], ["Zn", 0.4912, 0.6891, 0.0259], ["Zn", 0.7457, 0.09, 0.0547], ["Mg", 0.391, 0.9634, 0.4688], ["Mg", 0.3882, 0.4683, 0.0362], ["O", 0.0706, 0.6018, 0.589], ["Zn", 0.7699, 0.2372, 0.2533], ["O", 0.7659, 0.1109, 0.8972], ["Zn", 0.7801, 0.5218, 0.5931], ["Zn", 0.3819, 0.2723, 0.7886], ["Mg", 0.1882, 0.8576, 0.7626], ["O", 0.6932, 0.729, 0.8624], ["Mg", 0.9887, 0.1443, 0.5763], ["O", 0.2237, 0.2155, 0.8296], ["O", 0.9459, 0.1699, 0.7395], ["Zn", 0.7629, 0.1169, 0.5117], ["O", 0.8988, 0.0177, 0.5052], ["O", 0.6648, 0.6931, 0.3068], ["O", 0.2952, 0.4822, 0.1759], ["Zn", 0.5302, 0.2156, 0.2012], ["Zn", 0.5894, 0.9324, 0.6145], ["Mg", 0.3998, 0.0451, 0.7509], ["Mg", 0.1501, 0.4871, 0.0845], ["O", 0.992, 0.4862, 0.0366], ["O", 0.3701, 0.1744, 0.6439], ["Zn", 0.0644, 0.5861, 0.4113], ["Mg", 0.7594, 0.2806, 0.925], ["O", 0.6359, 0.3287, 0.2439], ["Zn", 0.514, 0.226, 0.971], ["O", 0.2735, 0.9762, 0.3503], ["Zn", 0.8876, 0.3971, 0.1178], ["Mg", 0.2277, 0.8112, 0.3911], ["Zn", 0.9985, 0.7834, 0.8521], ["Zn", 0.6605, 0.4552, 0.8515], ["O", 0.6395, 0.0953, 0.6088], ["O", 0.6196, 0.9391, 0.7794], ["O", 0.0017, 0.0615, 0.2622], ["O", 0.284, 0.9696, 0.8452], ["Zn", 0.7474, 0.8848, 0.8519], ["Mg", 0.6474, 0.1126, 0.7781], ["Mg", 0.7388, 0.7823, 0.4405], ["Zn", 0.3322, 0.9576, 0.1998], ["O", 0.7035, 0.2835, 0.765], ["O", 0.9239, 0.6475, 0.8208], ["O", 0.7342, 0.1043, 0.3389], ["Zn", 0.2651, 0.6404, 0.2199], ["Zn", 0.2027, 0.0887, 0.9296], ["Zn", 0.1376, 0.7738, 0.0659], ["O", 0.6412, 0.5238, 0.7066], ["Mg", 0.122, 0.0275, 0.387], ["O", 0.4831, 0.4973, 0.3685], ["Zn", 0.5689, 0.9502, 0.0905], ["O", 0.4145, 0.6962, 0.2634], ["O", 0.4399, 0.4065, 0.7222], ["Zn", 0.6921, 0.6888, 0.7023], ["Zn", 0.8884, 0.8717, 0.051], ["O", 0.5392, 0.7326, 0.6779], ["O", 0.7999, 0.6953, 0.5803], ["O", 0.8, 0.4655, 0.9258], ["O", 0.6177, 0.3511, 0.9766], ["O", 0.8882, 0.4444, 0.6794], ["Zn", 0.2817, 0.2331, 0.0982], ["O", 0.8463, 0.2402, 0.0661], ["Mg", 0.92, 0.0661, 0.8622], ["O", 0.6097, 0.8881, 0.4537], ["O", 0.9444, 0.6375, 0.3119], ["Zn", 0.2067, 0.3711, 0.9018], ["Mg", 0.5069, 0.1745, 0.5516], ["O", 0.7572, 0.4704, 0.4397], ["O", 0.9092, 0.3164, 0.271], ["O", 0.2776, 0.7334, 0.7139], ["Mg", 0.8414, 0.29, 0.6816], ["Zn", 0.5923, 0.0253, 0.3498], ["Zn", 0.2223, 0.6244, 0.6087], ["O", 0.4625, 0.1024, 0.4161], ["O", 0.8975, 0.9053, 0.8913], ["O", 0.4964, 0.8468, 0.9881], ["O", 0.4223, 0.9439, 0.6283], ["O", 0.3707, 0.5728, 0.5765], ["O", 0.4942, 0.1511, 0.8312], ["O", 0.1244, 0.0437, 0.5585], ["O", 0.7378, 0.9325, 0.0988], ["Mg", 0.8683, 0.005, 0.3421], ["O", 0.0831, 0.4127, 0.7967], ["Mg", 0.4086, 0.4112, 0.5508], ["Mg", 0.984, 0.7972, 0.292], ["Mg", 0.3793, 0.6272, 0.4199], ["O", 0.0374, 0.8342, 0.6927], ["Zn", 0.749, 0.7873, 0.1973], ["O", 0.0405, 0.0879, 0.9747]]}, "structure_after_r2scan": {"lattice_angstrom": [[11.874, 0.029, 0.086], [0.029, 12.225, 0.341], [0.086, 0.341, 11.592]], "sites_fractional": [["O", 0.2452, 0.5172, 0.9363], ["O", 0.7872, 0.5082, 0.1797], ["Zn", 0.7946, 0.6335, 0.95], ["Mg", 0.1603, 0.329, 0.4553], ["O", 0.0845, 0.8728, 0.4023], ["Zn", 0.2633, 0.6611, 0.8667], ["O", 0.0426, 0.4362, 0.447], ["O", 0.8457, 0.7173, 0.0799], ["O", 0.3199, 0.3398, 0.4404], ["O", 0.3882, 0.7943, 0.4342], ["Zn", 0.5873, 0.3613, 0.6856], ["O", 0.2173, 0.6568, 0.3723], ["O", 0.1187, 0.6294, 0.1397], ["Mg", 0.4657, 0.5761, 0.7255], ["Zn", 0.3684, 0.4006, 0.2893], ["Mg", 0.6611, 0.433, 0.1062], ["Zn", 0.0192, 0.913, 0.5562], ["O", 0.2559, 0.0775, 0.0835], ["Mg", 0.405, 0.7812, 0.6048], ["O", 0.1551, 0.7827, 0.9104], ["Zn", 0.7954, 0.5775, 0.3231], ["Zn", 0.5113, 0.7954, 0.3149], ["O", 0.5547, 0.3295, 0.5318], ["Mg", 0.0411, 0.4395, 0.627], ["O", 0.8611, 0.245, 0.5218], ["Zn", 0.951, 0.6857, 0.6567], ["Zn", 0.0666, 0.2561, 0.7746], ["O", 0.831, 0.8579, 0.3216], ["Mg", 0.9477, 0.4877, 0.8631], ["O", 0.3615, 0.3199, 0.9714], ["Zn", 0.0559, 0.2313, 0.2609], ["Zn", 0.8955, 0.3743, 0.4235], ["O", 0.3782, 0.2508, 0.2244], ["O", 0.0186, 0.8701, 0.1438], ["Zn", 0.5527, 0.5858, 0.2451], ["O", 0.5727, 0.1171, 0.0962], ["Mg", 0.5272, 0.7849, 0.8431], ["O", 0.1587, 0.1942, 0.3803], ["O", 0.1194, 0.2969, 0.1079], ["Mg", 0.6202, 0.4001, 0.3966], ["O", 0.5393, 0.5414, 0.0894], ["Mg", 0.3253, 0.179, 0.3707], ["Zn", 0.2214, 0.1547, 0.6304], ["O", 0.4314, 0.6425, 0.8941], ["Zn", 0.1015, 0.009, 0.1279], ["O", 0.2566, 0.8563, 0.1519], ["Zn", 0.3122, 0.8894, 0.9908], ["O", 0.5017, 0.9404, 0.2412], ["O", 0.1064, 0.2754, 0.6052], ["Zn", 1.0, 0.2121, 0.0475], ["Mg", 0.9512, 0.6049, 0.1445], ["Zn", 0.4689, 0.688, 0.0537], ["Zn", 0.7341, 0.0841, 0.0677], ["Mg", 0.4197, 0.961, 0.4485], ["Mg", 0.3947, 0.4763, 0.0155], ["O", 0.07, 0.5992, 0.5886], ["Zn", 0.7785, 0.2393, 0.2492], ["O", 0.7609, 0.104, 0.9047], ["Zn", 0.7768, 0.5238, 0.6009], ["Zn", 0.3881, 0.258, 0.7725], ["Mg", 0.189, 0.8677, 0.7518], ["O", 0.6858, 0.731, 0.8728], ["Mg", 0.9947, 0.1483, 0.5761], ["O", 0.2234, 0.2167, 0.8137], ["O", 0.9393, 0.1709, 0.7416], ["Zn", 0.772, 0.114, 0.5057], ["O", 0.9126, 0.0249, 0.4988], ["O", 0.6577, 0.7004, 0.3085], ["O", 0.2987, 0.4779, 0.1634], ["Zn", 0.5317, 0.2018, 0.2338], ["Zn", 0.5941, 0.934, 0.6208], ["Mg", 0.4134, 0.0305, 0.7502], ["Mg", 0.1491, 0.4781, 0.0754], ["O", 0.9909, 0.4882, 0.0338], ["O", 0.3788, 0.1622, 0.6349], ["Zn", 0.0705, 0.5891, 0.4092], ["Mg", 0.7478, 0.2686, 0.9289], ["O", 0.6378, 0.3225, 0.2505], ["Zn", 0.4998, 0.2252, 0.9789], ["O", 0.2863, 0.0004, 0.3558], ["Zn", 0.8913, 0.3971, 0.1209], ["Mg", 0.238, 0.8251, 0.3507], ["Zn", 0.995, 0.7804, 0.8526], ["Zn", 0.6539, 0.4558, 0.8611], ["O", 0.6464, 0.0932, 0.6086], ["O", 0.6016, 0.9394, 0.7912], ["O", 0.0184, 0.0737, 0.2523], ["O", 0.2827, 0.969, 0.8439], ["Zn", 0.7279, 0.8873, 0.8846], ["Mg", 0.6451, 0.1108, 0.782], ["Mg", 0.7352, 0.7845, 0.4434], ["Zn", 0.3429, 0.9896, 0.1989], ["O", 0.6981, 0.2778, 0.7664], ["O", 0.9209, 0.646, 0.8248], ["O", 0.7489, 0.0979, 0.3245], ["Zn", 0.2637, 0.6246, 0.2125], ["Zn", 0.2068, 0.0908, 0.9187], ["Zn", 0.132, 0.7748, 0.077], ["O", 0.6344, 0.5239, 0.7119], ["Mg", 0.1288, 0.0352, 0.396], ["O", 0.4835, 0.499, 0.3721], ["Zn", 0.5522, 0.9533, 0.0781], ["O", 0.4212, 0.6891, 0.2244], ["O", 0.4285, 0.4068, 0.7224], ["Zn", 0.6896, 0.6917, 0.7114], ["Zn", 0.8942, 0.8692, 0.0457], ["O", 0.5337, 0.7287, 0.6857], ["O", 0.7966, 0.6922, 0.582], ["O", 0.7895, 0.4674, 0.9423], ["O", 0.6085, 0.3439, 0.9802], ["O", 0.8854, 0.4392, 0.6876], ["Zn", 0.2753, 0.2421, 0.0976], ["O", 0.8373, 0.2341, 0.0724], ["Mg", 0.9157, 0.0609, 0.8642], ["O", 0.6127, 0.8917, 0.4599], ["O", 0.9441, 0.6439, 0.3144], ["Zn", 0.2309, 0.3809, 0.8653], ["Mg", 0.5178, 0.1764, 0.5422], ["O", 0.7587, 0.4717, 0.4465], ["O", 0.9174, 0.3153, 0.2711], ["O", 0.2771, 0.7402, 0.7087], ["Mg", 0.8357, 0.2882, 0.6778], ["Zn", 0.6148, 0.0137, 0.3407], ["Zn", 0.2194, 0.633, 0.6102], ["O", 0.4879, 0.1143, 0.3948], ["O", 0.8918, 0.903, 0.8827], ["O", 0.4725, 0.8444, 0.9956], ["O", 0.4248, 0.939, 0.617], ["O", 0.3692, 0.5793, 0.5754], ["O", 0.49, 0.144, 0.8398], ["O", 0.1281, 0.0391, 0.5818], ["O", 0.7227, 0.92, 0.0768], ["Mg", 0.8865, 0.0074, 0.3333], ["O", 0.0817, 0.4092, 0.7993], ["Mg", 0.4122, 0.4206, 0.5427], ["Mg", 0.9828, 0.7993, 0.3009], ["Mg", 0.3784, 0.6297, 0.4116], ["O", 0.0393, 0.822, 0.6895], ["Zn", 0.7493, 0.7913, 0.1941], ["O", 0.0429, 0.084, 0.9706]]}, "run_times": ["r²SCAN and HSE06 on the channel's crystal in our DFT code (8 atoms): 8 s on 16 vCPUs (Intel Xeon).", "melt, quench and vibrations of the glass with PET-MAD, 6 runs (140 atoms): 3,059 to 4,042 s each on 4 vCPUs (AMD EPYC).", "r²SCAN relaxation of the glass in our DFT code, 6 runs (140 atoms): 159 to 764 s each on 16 vCPUs (AMD EPYC, Intel Xeon).", "levels of the glass in our DFT code, once with HSE06 and twice with dielectric-dependent PBE0, 6 runs (140 atoms): 605 to 1,237 s each on 16 vCPUs (AMD EPYC, Intel Xeon).", "melt and quench of the insulator on the channel with PET-MAD, 10 runs (310 atoms): 1,336 to 2,126 s each on 16 vCPUs (AMD EPYC).", "r²SCAN relaxation of the stack in our DFT code, 10 runs (406 atoms): 309 to 1,459 s each on 16 vCPUs (AMD EPYC, Intel Xeon)."]}